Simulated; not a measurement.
{"formula": "AgCuF3", "space_group": "P2_1/c", "property": "electric field gradients and quadrupole couplings", "method": {"name": "r²SCAN+U (U = 3 eV on Cu)", "program": "dft", "known_error": "In our tests on 74 crystals, none a known magnet or with a U, 83 quadrupole couplings lay typically 10% from the measured ones, but small ones can be far off, and in four salts with nearly degenerate d orbitals Fe's Mössbauer splittings were mostly 1.6 to 3 times too large."}, "notes": ["The gradients are for atoms at rest. Vzz is the tensor's principal value of largest size. A coupling is the size of eQVzz/h, for the isotope's tabulated quadrupole moment Q (Stone, IAEA, INDC(NDS)-0833, 2021). A site's number counts its element's sites in the structure's order.", "The gradients are those of the magnetic state, whose order, uneven filling of the orbitals or slight distortion can give a site a gradient or an asymmetry that the structure's symmetry forbids. Where it makes a site's atoms differ, the largest is given. An NQR line leaves out the hyperfine field of that order, which would split it.", "The remaining notes are on the crystal's structure and ground state.", "In our tests on five chlorides and bromides, the gap in r²SCAN with a U was up to 1.5 eV too narrow. We have tested no fluoride, whose gap may be several eV too narrow.", "r²SCAN+U can choose the wrong magnetic order, or give one to a crystal that really has none.", "Where Cu is beyond divalent, the gap and the moments can be false: r²SCAN with a U gave both to LaCuO₃, whose films are paramagnetic metals (Wang et al., arXiv:2504.07369, 2025)."], "caution": "The crystal's structure or ground state is in some doubt; see the notes after the results.", "values": {"sites": {"Ag": {"Vzz_1e21_V_per_m2": 7.24, "asymmetry": 0.64}, "Cu": {"Vzz_1e21_V_per_m2": -21.8, "asymmetry": 0.59, "Vzz_axis": "at 89° to its shortest bond (to F)", "isotope": "63Cu", "quadrupole_coupling_size_MHz": 116, "highest_NQR_line_MHz": 61.3}, "F1": {"Vzz_1e21_V_per_m2": 7.5, "asymmetry": 0.21}, "F2": {"Vzz_1e21_V_per_m2": 6.69, "asymmetry": 0.75}, "F3": {"Vzz_1e21_V_per_m2": 8.0, "asymmetry": 0.77}}}, "structure": {"cell": {"a": 7.026, "b": 5.52, "c": 7.11, "beta": 113.78}, "sites": [["Ag", "4e", 0.0929, 0.2168, 0.1031], ["Cu", "4e", 0.4127, 0.7454, 0.8859], ["F", "4e", 0.1397, 0.6438, 0.2381], ["F", "4e", 0.3175, 0.1178, 0.4601], ["F", "4e", 0.4155, 0.5933, 0.6355]], "relaxed_in": "r²SCAN+U (U = 3 eV on Cu)", "starting_structure": "a calculated one from the Alexandria database"}, "ground_state": {"method": "r²SCAN+U", "program": "dft", "energy_above_hull_meV_per_atom": 0, "magnetic_order": "antiferromagnetic"}, "notes_on_the_results": {"notes": ["By Löwdin's projections, Cu's d orbitals hold 9.17 electrons, and dxy + dx²−y² − (dxz + dyz)/2 − dz² is −0.73, with z along the axis of Vzz. These counts move charge from anions to cations, so they compare only between sites with like neighbours, and to about 0.03 electron. A positive imbalance makes Vzz more positive, but uneven p orbitals, which aren't counted, often outweigh it.", "The remaining notes are on the crystal's structure and ground state.", "The electrons with a U may settle in several states, and this is the lowest that a search found in this cell."]}, "run_times": {"this_property": ["r²SCAN+U single point with electric field gradients (20 atoms, 160 k-points, spin-polarised): 77 s on 16 vCPUs (Intel Xeon).", "r²SCAN+U single point (20 atoms, 160 k-points, spin-polarised): 1.7 min on 16 vCPUs (Intel Xeon).", "Together these used 48 vCPU-minutes."]}}